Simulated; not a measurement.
{"formula": "Y5In2O2", "space_group": "Imma", "property": "orbital make-up of the electronic states", "method": {"name": "r²SCAN, with Löwdin's projections of the states", "program": "our DFT code", "known_error": "In our tests on 61 crystals, our DFT code and VASP agreed within 0.05 eV on a centre and 1 point on a share nine times in ten, but another choice of orbitals often changes a share by 10 to 60% of itself, and typically moves a centre by 0.1 eV, or by 0.3 for an early metal's d and 0.7 for a metal's p."}, "notes": ["Our DFT code projects the states on free atoms' orbitals, made orthogonal by Löwdin's method, and our own script averages over energy, so counts and shares are approximate.", "A shell's centre is the mean energy of the middle 80% of its filled states, over all its element's atoms, and its marks are the means around their 10% and 90% points. Its count includes its share of the bonds, so a formally empty shell has one too.", "What a shell has below the lowest energy that is counted, as in the 2s bands of N, O and F, is left out, so its count can be short.", "Energies are from the Fermi level, and states are counted down to −12 eV, or −17 for In 5s. A shell may have gaps between its marks, so its centre is a mean and needn't be a level. Weight in a distant band can pull a mark far out, and the centre too.", "Densities of states are of both spins, and are converged to about 5%, except beside narrow peaks and in dips. Those at the Fermi level are averaged over about 0.1 eV, so beside a steep edge they take in its tail.", "The rest of the states lies in shells that aren't named, such as most elements' outer s, or in no orbital, as between the atoms. Most metals' empty p shells aren't projected on, so their neighbours' counts and shares take in part of that weight.", "The d shell of Y is wide enough to take in part of the neighbours' states, so its weight in the filled states and at the Fermi level can be too high.", "These states are calculated without spin–orbit coupling, which would split In 5p."], "structure": {"cell": {"a": 6.734, "b": 18.647, "c": 6.786}, "sites": [["Y", "4c", 0.25, 0.25, 0.25], ["Y", "8g", 0.25, 0.0084, 0.25], ["Y", "8h", 0, 0.1371, 0.9402], ["In", "8h", 0, 0.124, 0.4825], ["O", "4a", 0, 0, 0], ["O", "4e", 0, 0.25, 0.0319]], "relaxed_in": "r²SCAN", "starting_structure": "a calculated one from the Alexandria database"}, "values": {"filled_shells": {"Y 4d": {"electrons_per_atom": 1.8, "centre_eV": -2.63, "lower_mark_eV": -6.4, "upper_mark_eV": -0.4}, "In 5s": {"electrons_per_atom": 1.2, "centre_eV": -5.91, "lower_mark_eV": -6.8, "upper_mark_eV": -4.4}, "In 5p": {"electrons_per_atom": 2.6, "centre_eV": -1.78, "lower_mark_eV": -3.0, "upper_mark_eV": -0.8}, "O 2p": {"electrons_per_atom": 4.9, "centre_eV": -6.18, "lower_mark_eV": -6.9, "upper_mark_eV": -5.4}}, "states_at_the_fermi_level_per_eV_per_atom": 0.44, "mean_states_per_eV_per_atom_in_ranges_from_the_fermi_level": {"−1.5 to 0 eV": 0.45, "−0.3 to 0 eV": 0.34, "0 to 0.3 eV": 0.67, "0 to 1.5 eV": 0.82}, "shares_at_the_fermi_level_percent": {"Y 4d": 86, "In 5p": 7, "O 2p": 1, "In 5s": 1, "the rest": 4}, "states_at_the_fermi_level_per_eV_per_atom_of_its_element": {"Y 4d": 0.68, "In 5s": 0.012, "In 5p": 0.15, "O 2p": 0.024}}, "ground_state": {"method": "r²SCAN", "program": "our DFT code", "energy_above_hull_meV_per_atom": 80, "magnetic_order": "none"}, "notes_on_the_results": {"notes": ["Within 1.5 eV of the Fermi level the density of states, per eV and atom and averaged over about 0.1 eV, is highest (1.19) at +1.10 eV. Within 1.5 eV of the Fermi level it is lowest (0.14) at −0.35 eV."]}, "run_times": {"this_property": ["Our DFT code, r²SCAN single point with density of states (18 atoms, 6×6×6 k-mesh, 11×11×11 k-mesh for the density of states): 70 s on 16 vCPUs (AMD EPYC)."]}}